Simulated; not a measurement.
{"title": "On bare wurtzite ZnO(10-10), one Zn atom takes 1 dmae", "sort": "removal by an acid", "process": "A model of a step in thermal atomic layer etching. Materials and reagents are varied systematically, so this pair needn't be a known or workable etch.", "surface": "bare wurtzite ZnO(10-10). The reacting atom is one of the top Zn atoms, chosen for its low coordination. It starts with 3 O as neighbours.", "notation": "Each energy is that of its equation's right side less the left, so it's negative where energy is released. What isn't in square brackets is a gas. dmae is 2-dimethylaminoethoxide.", "series": [{"series": "On oxides, a metal atom takes 1 dmae", "what_changes": "the surface", "here": "bare wurtzite ZnO(10-10)"}, {"series": "On bare wurtzite ZnO(10-10), one Zn atom takes 1 of an anionic ligand", "what_changes": "the ligand", "here": "dmae"}, {"series": "On bare wurtzite ZnO(10-10), one Zn atom takes one dmae after another", "what_changes": "their number", "here": 1}], "method": {"slab": "The slab was cut from the bulk crystal, with 4 bilayers, of which the lowest 2 are held. Its back is bare and relaxed. For this record DFT relaxed all but the 64 held atoms of the slab's 128 (Zn₆₄O₆₄), in a periodic cell of 12.23 by 12.23 Å at 116° (1.34 nm²) that is 30 Å high.", "dft": "Plane-wave PAW DFT in our DFT code, with a cutoff of 570 eV (around which the plane waves fade out), the Γ point alone, Gaussian smearing of 0.02 eV and a dipole correction. Each gas is one molecule in a box, at the same cutoff. Structures were converged on r²SCAN+rVV10's own forces, to 0.03 eV/Å unless a doubt says otherwise, by our optimiser, in which a learned potential only chooses the next point. Each energy is then a single point with a search for lower electronic states, magnetic ones included. The values in HSE06-D3(BJ), rev-vdW-DF2, RPBE and ωB97M-V are such single points on r²SCAN+rVV10's structures, and not those methods' own minima or saddles. RPBE has no dispersion term, so can put a state that dispersion binds, as it does a large adsorbed molecule, far too high.", "search": "Each changed surface was searched with the potential PET-MAD-S 1.6, learned from r²SCAN without spin, with D3(BJ) added, in 432 relaxations from random starts, short hot dynamics, ligands placed anew, hops of anions and hops of protons. Only forms in which every ligand is whole and bonded to the reacting atom, and no other metal atom has moved by over 1.6 Å, were counted. Those counts include a deeper search, from new starts and with more moves of anions, for the surface with 1 dmae on its Zn atom and 1 H on its O atoms. Molecules' shapes and spins were searched with the learned potential OrbMol-v2. DFT relaxed the lowest one or few of each, and its own lowest is given. A lower form may exist."}, "known_errors": ["This sort missed our check against whether acetylacetone etches oxide powders continuously, a little or not at all, which tests only an order. Over 9 cases, the energy of an atom's whole removal from one flat face in r²SCAN+rVV10 put 7 of 20 like pairs (35%) in the measured order, where the mark was 75% and chance gives 50%. So these energies alone don't tell which oxides an acid etches. No other acid was tested. Split afterwards, 4 of 6 pairs of one valence were right, but only 3 of the other 14. The likely reason is that these energies lack the entropy of the gas that is used up, and so favour a metal that takes more ligands.", "A search with twice the effort and another seed led DFT to a form of one of the changed surfaces over 0.1 eV lower in 11 of 46 repeated cases (by up to 1.33 eV). Those repeats were made without any deeper search. On halides, slabs with 1.5 to 2.1 times the atoms changed 12 cases' energies by 0.076 eV on average (2.1% of their mean size), and by at most 0.22. VASP, on the same structures and where it found the same total moments, changed 26 cases' energies by 0.035 eV on average (1.3% of their mean size), and by at most 0.18. A finer k-mesh changed 24 cases' energies by 0.007 eV on average (0.2% of their mean size), and by at most 0.08.", "With two or more ligands on the atom, one search alone can miss a far lower form. ", "Molecules and crystals passed our check of the changes between like cases, against measured or tabulated enthalpies, which include the vibrations that these energies lack. r²SCAN+rVV10's mean errors, with their shares of the enthalpies' mean size, were 0.17 eV (5%) for 19 sublimations of halides, 0.10 eV (9%) for 13 gaseous dimers and adducts, 0.31 eV (33%) for 9 gas reactions that each exchange two to four F for Cl (half of it from InF₃ alone) and 0.33 eV (35%) for 4 reactions that form gaseous acetylacetonates. In the first two groups its values mostly lie above the enthalpies. On r²SCAN+rVV10's structures the four shares were 4, 8, 50 and 52% in HSE06-D3(BJ); 11, 10, 39 and 46% in rev-vdW-DF2; 43, 42, 41 and 53% in RPBE; 4, 5, 35 and 24% in ωB97M-V.", "Energies are electronic ones, extrapolated to no smearing, with no zero-point, thermal or entropy terms and no spin–orbit coupling. They hold for this slab and coverage, and the slab's size wasn't varied for this case.", "These are differences between minima. No barrier was calculated, nor any decomposition of the ligands, and each gas is the one written molecule, though some would condense or form larger ones."], "values": [{"quantity": "energy to take up the last ligand from its acid", "definition": "[the starting surface] + Hdmae → [the surface with 1 dmae on its Zn atom and 1 H on its O atoms]", "eV": {"r²SCAN+rVV10": -2.59, "HSE06-D3(BJ)": -2.44, "rev-vdW-DF2": -2.26, "RPBE": -0.95, "ωB97M-V": -2.64}, "agreement": "The 4 methods with dispersion agree on the sign, and span 0.38 eV, or 15% of r²SCAN+rVV10's value. RPBE, without dispersion, has the same sign as r²SCAN+rVV10."}], "notes": ["With 1 dmae, 1 of the surface's own O has changed site. That state's energy includes this, on which the methods can differ much."], "states": {"about": "All of these are r²SCAN+rVV10's, unless a key names another method. An atom's number is its place in the cell, and a bonded neighbour is any atom within about 1.3 times the sum of the covalent radii. A slab's gap and edges are those of the whole thin slab at its k-points, surface states and underside included, so they aren't the material's own. The dipole is the whole cell's, and is positive where its positive end is on top. Numbers differ from state to state. Positions are those of the reacting atom, its ligands and their bonded neighbours, or of the atoms around a vacancy, with the vacuum along +z.", "each": [{"state": "the starting surface", "formula": "Zn₆₄O₆₄", "bonded_neighbours_Å": {"Zn115": "O123 1.84, O107 1.91, O110 1.91"}, "bonds_that_tie_it_to_the_surface_Å": {"Zn115": [1.84, 1.91, 1.91]}, "bader_charges_e": {"Zn115": 1.25}, "gap_eV": {"r²SCAN+rVV10": 1.26, "HSE06-D3(BJ)": 2.55}, "band_edges_from_the_vacuum_eV": {"r²SCAN+rVV10": {"highest_filled": -5.91, "lowest_empty": -4.65}, "HSE06-D3(BJ)": {"highest_filled": -6.72, "lowest_empty": -4.17}}, "dipole_e_Å": -0.02, "positions_Å": "O107 -3.77 9.94 14.35; O110 -5.47 7.20 14.35; Zn115 -3.92 8.13 14.97; O123 -2.39 7.18 15.32"}, {"state": "the surface with 1 dmae on its Zn atom and 1 H on its O atoms", "formula": "Zn₆₄C₄H₁₁NO₆₅", "other_starts_relaxed_by_dft_lie_higher_by_eV": [0.2, 0.2, 0.25, 0.25], "bonded_neighbours_Å": {"Zn115": "O110 1.91, O107 1.91, O130 2.06, N133 2.04", "H129": "O123 0.96"}, "bonds_that_tie_it_to_the_surface_Å": {"Zn115": [1.91, 1.91]}, "ligands'_bonds_to_metal_atoms_Å": ["dmae: O130–Zn99 2.07, O130–Zn102 2.04, O130–Zn115 2.06, N133–Zn115 2.04"], "rise_from_its_starting_place_Å": 0.22, "bader_charges_e": {"Zn115": 1.28, "O130": -1.2, "N133": -1.08, "sum over the ligands": -0.55}, "gap_eV": {"r²SCAN+rVV10": 1.28, "HSE06-D3(BJ)": 2.57}, "band_edges_from_the_vacuum_eV": {"r²SCAN+rVV10": {"highest_filled": -4.89, "lowest_empty": -3.61}, "HSE06-D3(BJ)": {"highest_filled": -5.73, "lowest_empty": -3.16}}, "dipole_e_Å": 0.74, "positions_Å": "Zn99 -0.97 8.28 14.39; Zn102 -2.72 5.44 14.40; O107 -3.79 9.96 14.31; O110 -5.49 7.20 14.33; Zn115 -4.20 8.31 15.19; O123 0.96 6.97 16.75; H129 1.58 6.59 17.37; O130 -2.46 7.22 15.37; C131 -2.27 6.99 16.79; C132 -2.81 8.16 17.58; N133 -4.22 8.46 17.22; C134 -5.16 7.47 17.77; C135 -4.61 9.81 17.69; H136 -1.21 6.89 17.01; H137 -2.78 6.05 17.05; H138 -2.21 9.04 17.34; H139 -2.73 7.97 18.66; H140 -5.15 7.49 18.87; H141 -4.87 6.46 17.44; H142 -6.16 7.68 17.41; H143 -4.54 9.86 18.79; H144 -3.94 10.55 17.26; H145 -5.62 10.02 17.35"}, {"state": "Hdmae", "formula": "C₄H₁₁NO", "bonded_neighbours_Å": {"H1": "O2 0.97"}, "bader_charges_e": {"H1": 0.57, "O2": -1.14, "N5": -1.05}}]}, "run_times": ["r²SCAN+rVV10 relaxation in our DFT code, with the learned potential PET-MAD choosing the steps, 6 runs (128 to 145 atoms): 30 to 197 s each on 16 vCPUs (AMD EPYC, AMD EPYC 9755, Intel Xeon).", "r²SCAN+rVV10 single point in our DFT code, with a search for lower electronic states, 6 runs (128 to 145 atoms): 71 to 250 s each on 16 vCPUs (AMD EPYC, Intel Xeon).", "search for low forms with the learned potential PET-MAD and D3(BJ), 3 runs (129 to 145 atoms): 1,429 to 2,294 s each on 16 vCPUs (AMD EPYC, Intel Xeon).", "search for low forms with the learned potential PET-MAD and D3(BJ), 2 runs (128 to 129 atoms): 1,570 to 2,413 s each on 32 vCPUs (AMD EPYC).", "rev-vdW-DF2 single point in our DFT code, with a search for lower electronic states, 2 runs (128 to 145 atoms): 40 to 55 s each on 16 vCPUs (AMD EPYC).", "RPBE single point in our DFT code, with a search for lower electronic states, 2 runs (128 to 145 atoms): 31 to 45 s each on 16 vCPUs (AMD EPYC).", "HSE06-D3(BJ) single point in our DFT code, with a search for lower electronic states (128 atoms): 13 s on one H200.", "ωB97M-V single point in our DFT code, with a search for lower electronic states, 2 runs (128 to 145 atoms): 30 to 35 s each on one H100.", "HSE06-D3(BJ) single point in our DFT code, with a search for lower electronic states (145 atoms): 29 s on one H100.", "search for a molecule's low forms with the learned potential OrbMol-v2 (17 atoms): 43 s on 8 vCPUs (AMD EPYC).", "r²SCAN+rVV10 relaxation of a molecule in our DFT code, with the learned potential OrbMol-v2 choosing the steps (17 atoms): 22 s on 16 vCPUs (AMD EPYC).", "r²SCAN+rVV10 single point of a molecule in our DFT code, with a search for lower electronic states (17 atoms): 51 s on 8 vCPUs (AMD EPYC).", "rev-vdW-DF2 single point of a molecule in our DFT code, with a search for lower electronic states (17 atoms): 31 s on 8 vCPUs (AMD EPYC).", "RPBE single point of a molecule in our DFT code, with a search for lower electronic states (17 atoms): 18 s on 8 vCPUs (AMD EPYC).", "HSE06-D3(BJ) single point of a molecule in our DFT code, with a search for lower electronic states (17 atoms): 17 s on one H200.", "ωB97M-V single point of a molecule in our DFT code, with a search for lower electronic states (17 atoms): 19 s on one H200."]}